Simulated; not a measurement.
{"formula": "Y2TeO6", "space_group": "P321", "property": "orbital make-up of the electronic states", "method": {"name": "r²SCAN, with Löwdin's projections of the states", "program": "our DFT code", "known_error": "In our tests on 61 crystals, our DFT code and VASP agreed within 0.05 eV on a centre and 1 point on a share nine times in ten, but another choice of orbitals often changes a share by 10 to 60% of itself, and typically moves a centre by 0.1 eV, or by 0.3 for an early metal's d and 0.7 for a metal's p."}, "notes": ["Our DFT code projects the states on free atoms' orbitals, made orthogonal by Löwdin's method, and our own script averages over energy, so counts and shares are approximate.", "A shell's centre is the mean energy of the middle 80% of its filled states, over all its element's atoms, and its marks are the means around their 10% and 90% points. Its count includes its share of the bonds, so a formally empty shell has one too.", "What a shell has below the lowest energy that is counted, as in the 2s bands of N, O and F, is left out, so its count can be short.", "Energies are from the valence-band top, and states are counted down to −12 eV, or −17 for Te 5s. A shell may have gaps between its marks, so its centre is a mean and needn't be a level. Weight in a distant band can pull a mark far out, and the centre too.", "The shares of the highest filled and the lowest empty state are means over any states that are degenerate with them. Those within 0.3 eV can differ, since a flatter band nearby can outweigh that state.", "The rest of the states lies in shells that aren't named, such as most elements' outer s, or in no orbital, as between the atoms. Most metals' empty p shells aren't projected on, so their neighbours' counts and shares take in part of that weight.", "The d shell of Y is wide enough to take in part of the neighbours' states, so its weight in the filled states can be too high.", "These states are calculated without spin–orbit coupling, which would split Te 5p.", "The remaining notes are on the crystal's structure and ground state.", "The gap in r²SCAN is typically 20 to 30% too narrow, by our tests."], "values": {"filled_shells": {"Y 4d": {"electrons_per_atom": 1.1, "centre_eV": -2.42, "lower_mark_eV": -5.0, "upper_mark_eV": -0.8}, "Te 5s": {"electrons_per_atom": 0.7, "centre_eV": -8.68, "lower_mark_eV": -8.9, "upper_mark_eV": -8.6}, "Te 5p": {"electrons_per_atom": 1.2, "centre_eV": -4.87, "lower_mark_eV": -5.2, "upper_mark_eV": -4.2}, "O 2p": {"electrons_per_atom": 5.0, "centre_eV": -1.89, "lower_mark_eV": -4.7, "upper_mark_eV": -0.4}}, "shares_within_0.3_eV_of_the_valence_band_top_percent": {"O 2p": 96, "Y 4d": 2, "the rest": 2}, "shares_within_0.3_eV_of_the_conduction_band_bottom_percent": {"O 2p": 29, "Te 5s": 29, "Y 4d": 27, "the rest": 14}, "shares_of_the_highest_filled_state_percent": {"O 2p": 97, "Y 4d": 1, "the rest": 1}, "shares_of_the_lowest_empty_state_percent": {"Y 4d": 31, "Te 5s": 27, "O 2p": 24, "the rest": 18}}, "structure": {"cell": {"a": 9.063, "c": 5.189}, "sites": [["Y", "3e", 0.3822, 0, 0], ["Y", "3f", 0.719, 0, 0.5], ["Te", "1a", 0, 0, 0], ["Te", "2d", "1/3", "2/3", 0.5034], ["O", "6g", 0.0767, 0.1991, 0.2109], ["O", "6g", 0.1336, 0.5892, 0.2909], ["O", "6g", 0.2269, 0.4651, 0.7172]], "relaxed_in": "r²SCAN", "starting_structure": "a calculated one from the Alexandria database"}, "ground_state": {"method": "r²SCAN", "program": "our DFT code", "energy_above_hull_meV_per_atom": 12, "magnetic_order": "none"}, "notes_on_the_results": {"notes": ["The remaining notes are on the crystal's structure and ground state.", "The crystal lies 12 meV per atom above another structure of this formula, a measured one (COD 2213598) in space group P2_12_12_1."]}, "run_times": {"this_property": ["Our DFT code, r²SCAN single point with density of states (27 atoms, 80 k-points, 539-point k-mesh for the density of states): 60 s on 16 vCPUs (AMD EPYC)."]}}